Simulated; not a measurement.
{"formula": "Na2TbWO4(PO4)", "space_group": "Ibca", "property": "effective masses", "method": {"name": "r²SCAN without spin–orbit coupling or phonons, as the bare bands' conductivity masses, averaged over each edge's carriers at 300 K", "program": "Our DFT code and BoltzTraP2 26.3.1"}, "notes": ["A carrier's mass is the harmonic mean over directions.", "The distance to the next band is the least at one k-point, among the states within 0.1 eV of the edge.", "A density-of-states mass gives the effective density of states at 300 K, and can lie under the conductivity mass where a band isn't parabolic.", "Spin–orbit coupling on its heavy atoms can change the masses markedly.", "Real 4f levels, which are left out, can lie within the gap, and then take the place of a band edge.", "Coordinates of k are in the reciprocal axes of the conventional cell.", "The remaining notes are on the crystal's structure and ground state.", "Tb is calculated as trivalent, with its 4f electrons held in the core, so their moment and levels are left out. Its PAW file is pslibrary's, regenerated with an added f projector that was set by agreement with VASP.", "Tb's filled 4f level can really lie above the anions' bands, and narrow the gap greatly.", "The gap in r²SCAN is usually too narrow, unless a real 4f level lies inside it.", "The ground state's values with spin–orbit coupling are our DFT code's without it, plus the changes that VASP finds in r²SCAN, since our DFT code can't add it with our PAW files that hold 4f electrons in the core."], "caution": "Some of these results are doubtful; see the notes after them.", "structure": {"cell": {"a": 6.922, "b": 12.136, "c": 17.951}, "sites": [["Na", "16f", 0.0074, 0.0491, 0.1545], ["Tb", "8d", 0.25, 0.3213, 0], ["W", "8e", 0, 0.25, 0.3207], ["P", "8d", 0.25, 0.0686, 0], ["O", "16f", 0.0386, 0.1297, 0.767], ["O", "16f", 0.0756, 0.1473, 0.0073], ["O", "16f", 0.2085, 0.2272, 0.3777], ["O", "16f", 0.2388, 0.0068, 0.5686]], "relaxed_in": "r²SCAN", "starting_structure": "a calculated one from the Materials Project"}, "values": {"electron_mass_mₑ": 3.4, "electron_masses_by_direction_mₑ": {"along a": 1.7, "along b": 4.2, "along c": 14}, "electron_density_of_states_mass_mₑ": 3.5, "effective_density_of_conduction_states_at_300_K_per_cm3": 1.7e+20, "conduction_bottom_at": "Γ", "distance_to_the_next_conduction_band_eV": 0.0, "hole_mass_mₑ": 12, "hole_masses_by_direction_mₑ": {"along b": 10, "along a": 11, "along c": 17}, "hole_density_of_states_mass_mₑ": 11, "effective_density_of_valence_states_at_300_K_per_cm3": 8.9e+20, "valence_top_at": "zone-boundary point k = (0, 0, 1)", "distance_to_the_next_valence_band_eV": 0.0}, "ground_state": {"method": "r²SCAN", "program": "our DFT code", "energy_above_hull_meV_per_atom": 25, "magnetic_order_without_4f_moments": "none"}, "notes_on_the_results": {"notes": ["A check of the slopes at some points suggests that the interpolation makes the holes about 9% too heavy."], "on_the_method": {"known_error": "We have no test on bands as narrow as its electrons' and holes', whose masses depend strongly on the functional, and whose real carriers often hop as small polarons."}}, "run_times": {"this_property": ["Our DFT code, r²SCAN single point with band energies, 6 runs (52 atoms, 16 k-points): from 14 s (bands at 7 k-points) to 3.2 min (bands at 320 k-points) on 16 vCPUs (AMD EPYC), summing to 8.7 min.", "BoltzTraP2, band interpolation and Boltzmann transport (52 atoms, 25 bands, 195 irreducible k-points): 12 s on 4 vCPUs (AMD EPYC).", "Together these used 2.3 vCPU-hours."]}}